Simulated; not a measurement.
{"series": "Ta in place of Sc at the grain boundaries of Al3Sc (L12)", "what_changes": "the boundary", "about": "These values are gathered from the members' own records, and the series may have further members that aren't given here. A pair of members is compared in the methods that have both. The methods disagree on it if two put it in opposite orders, each by more than any stated margin, and it's otherwise too close to tell if one is within that margin. Signs are counted likewise. A percentage is null where the mean size is within the margin. Agreement between methods doesn't show that they're right.", "quantities": [{"quantity": "segregation energy, in eV: the guest's lowest form at the boundary less its lowest in the bulk, so negative where it's bound", "methods_and_checks": ["r²SCAN relaxations, from a learned potential's search, with the other methods as single points on those structures, scaled to their own lattices. They're at 0 K, with one guest in a small periodic cell. A guest is kept to its named sort of site, in the bulk too, though it may prefer another. In our tests on 6 cases in conducting compounds, twice the area moved the lowest segregation energy by 0.03 eV on average (3% of the mean size, and at most 0.05 eV), and the change in the work of separation by 0.02 eV on average (2% of the mean size, and at most 0.03 eV). Harder searches on other potentials found a form over 0.05 eV lower, in the bulk or at the boundary, in 1 of 20 random cases, and on the faces in 1 of 20. The wider cells were of NiAl, RuAl and TiN, the searches were in those, ZrN and TaN, and neither had a silicide or an antisite. Too few measurements could be compared to pass or fail our segregation energies in conducting compounds. Against the only one, a loosely measured free energy in NiAl, r²SCAN bound the guest too strongly, by 438% of the measured size."], "members": [{"member": "Σ5 (210)[001] symmetric tilt boundary", "r²SCAN": -0.14, "PBEsol": -0.14, "RPBE": -0.14}, {"member": "Σ3 (112)[1-10] symmetric tilt boundary", "r²SCAN": -0.69, "PBEsol": -0.66, "RPBE": -0.65}, {"member": "Σ5 (310)[001] symmetric tilt boundary", "r²SCAN": -0.48, "PBEsol": -0.46, "RPBE": -0.44}], "agreement": {"margin": 0.05, "all methods": {"on_each_member's_sign": {"agree": 3, "disagree": 0}, "on_each_pair's_order": {"agree": 3, "disagree": 0}}, "PBEsol against r²SCAN": {"on_each_member's_sign": {"agree": 3, "disagree": 0}, "on_each_pair's_order": {"agree": 3, "disagree": 0}, "mean_difference": 0.0167, "mean_absolute_difference_as_percent_of_the_mean_size": 3.8, "mean_absolute_difference_in_changes_between_members_as_percent_of_their_mean_size": 5.5}, "RPBE against r²SCAN": {"on_each_member's_sign": {"agree": 3, "disagree": 0}, "on_each_pair's_order": {"agree": 3, "disagree": 0}, "mean_difference": 0.0267, "mean_absolute_difference_as_percent_of_the_mean_size": 6.1, "mean_absolute_difference_in_changes_between_members_as_percent_of_their_mean_size": 7.3}}}, {"quantity": "change in the ideal work of separation, in eV for each guest, when the boundary is parted into two free faces, with the guest in its lowest form on or just under either face", "methods_and_checks": ["r²SCAN relaxations, from a learned potential's search, with the other methods as single points on those structures, scaled to their own lattices. They're at 0 K, with one guest in a small periodic cell. A guest is kept to its named sort of site, in the bulk too, though it may prefer another. In our tests on 6 cases in conducting compounds, twice the area moved the lowest segregation energy by 0.03 eV on average (3% of the mean size, and at most 0.05 eV), and the change in the work of separation by 0.02 eV on average (2% of the mean size, and at most 0.03 eV). Harder searches on other potentials found a form over 0.05 eV lower, in the bulk or at the boundary, in 1 of 20 random cases, and on the faces in 1 of 20. The wider cells were of NiAl, RuAl and TiN, the searches were in those, ZrN and TaN, and neither had a silicide or an antisite. Too few measurements could be compared to pass or fail our changes to cohesion in conducting compounds. r²SCAN had the right sign for 0 of 2 guests that mechanical tests find to strengthen NiAl's boundaries, or for 2 of 2 with the guest left where the cut finds it. No other compound was checked."], "members": [{"member": "Σ5 (210)[001] symmetric tilt boundary", "r²SCAN": -0.22, "PBEsol": -0.2, "RPBE": -0.19}, {"member": "Σ3 (112)[1-10] symmetric tilt boundary", "note": "In r²SCAN, on the faces, the cell without the guest is magnetic, which may be an artefact. ", "r²SCAN": -0.02, "PBEsol": -0.03, "RPBE": -0.03}, {"member": "Σ5 (310)[001] symmetric tilt boundary", "r²SCAN": 0.16, "PBEsol": 0.15, "RPBE": 0.14}], "agreement": {"margin": 0.05, "all methods": {"on_each_member's_sign": {"agree": 2, "disagree": 0, "too_close_to_tell": 1}, "on_each_pair's_order": {"agree": 3, "disagree": 0}}, "PBEsol against r²SCAN": {"on_each_member's_sign": {"agree": 2, "disagree": 0, "too_close_to_tell": 1}, "on_each_pair's_order": {"agree": 3, "disagree": 0}, "mean_difference": 0.0, "mean_absolute_difference_as_percent_of_the_mean_size": 10.0, "mean_absolute_difference_in_changes_between_members_as_percent_of_their_mean_size": 7.9}, "RPBE against r²SCAN": {"on_each_member's_sign": {"agree": 2, "disagree": 0, "too_close_to_tell": 1}, "on_each_pair's_order": {"agree": 3, "disagree": 0}, "mean_difference": 0.0, "mean_absolute_difference_as_percent_of_the_mean_size": 15.0, "mean_absolute_difference_in_changes_between_members_as_percent_of_their_mean_size": 13.2}}}]}